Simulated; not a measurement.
{"fragment": "H2O2", "formula": "H2O2", "face": "W(110)", "about": "Part of a network of reactions for the thermal atomic layer deposition of W on itself. The slab was cut from the crystal at rev-vdW-DF2's lattice (a = 3.172 Å), and is 6.7 Å thick, with its lowest 50% of atoms held. In rev-vdW-DF2's tests of this slab with Cl, CO and an adatom, a finer k-mesh than the energies' moved an energy of adsorption by up to 0.04 eV (2.1%), a wider cell (where the site was the same) by 0.010 eV (0.5%), and more held layers by 0.02 eV (0.8%), where the percentages are of those energies' mean size.", "method": "Plane-wave PAW DFT. rev-vdW-DF2 made the structures and vibrations, from starts that learned potentials proposed, and r²SCAN+rVV10, optB88-vdW and RPBE are single points on those structures. optB88-vdW is close kin to rev-vdW-DF2, so their agreement shows little, and RPBE has no dispersion, so it binds large fragments too weakly. A star marks what is adsorbed. Each fragment is alone in its cell on a clean face, where a film that grows is crowded and rough. Energies are electronic, with no zero-point energy unless they say so. The slab is W64, with its lowest 32 atoms held, in a cell of 1.14 nm² by 22.5 Å, with a dipole correction. Its k-mesh is 3×3 for structures and 3×3 for energies, which are extrapolated from a Gaussian smearing of 0.2 eV. Each energy had a search for lower electronic states. rev-vdW-DF2's also tested for a magnet, and the other methods have spin only where it found one. Free molecules and solids were relaxed in rev-vdW-DF2 too, in cells and meshes of their own, and each method has one cutoff for them and the slab. Atoms count as bonded within 1.22 times the sum of their covalent radii plus 0.1 Å, and hollows of different stacking aren't told apart. Wavenumbers are with the slab held still, so by the reduced mass the stretch of a bond to one of its atoms is too low, by up to about half where that atom is much the lighter.", "search": "The learned potential PET-MAD relaxed 40 starts, which were made by docking it at random sites. It then tried 16 changes to the lowest. Another learned potential relaxed 96 more starts. DFT relaxed 2 of the proposed structures.", "known_errors": ["Against 9 binding energies of H, O and small molecules on Ru, Rh and Ir, derived from measurements, the mean absolute error was 0.33 eV (29% of the mean size) in rev-vdW-DF2, 0.49 (43%) in r²SCAN+rVV10, 0.33 (29%) in optB88-vdW and 0.29 (25%) in RPBE. In rev-vdW-DF2, all of them were too strong. RPBE's error is mostly that of NH₃ and two alkanes, which it binds too weakly or not at all. In rev-vdW-DF2, 7 differences between them of over 0.2 eV (0.61 on average) were 25% off, and 100% had the right sign. So rev-vdW-DF2 missed our pass mark (0.2 eV and 25%, with differences under 50% off and 85% right in sign). Trends between faces are barely tested. No measured case had a halogen, a precursor or a large ligand, or was on Mo or a compound.", "A random 75 early fragments were searched again, about three times as hard and from another seed. In rev-vdW-DF2 that found a state over 0.1 eV lower (3% of a mean formation energy) in 6 of them, by at most 0.8 eV. The larger ones among them had had about 50 to 65 starts on PET-MAD, where later ones have 112."], "first_starts_that_became_something_else_on_PET-MAD": {"2 OH*": 25, "H2O* + O*": 6}, "outcome": "No minimum was found in which it stays whole. In rev-vdW-DF2 the lowest of its starts relaxed to 2 OH*.", "run_times": ["a search for a fragment's poses with the learned potential PET-MAD (68 atoms): 244 s on 16 vCPUs (AMD EPYC).", "relaxations with a learned potential, and not DFT (68 atoms): 22 s on one shared H100.", "rev-vdW-DF2 relaxation of a slab, 3 runs (64 to 68 atoms): 78 to 445 s each on 16 vCPUs (AMD EPYC, Intel Xeon).", "rev-vdW-DF2 single point on a slab, with a search for lower electronic states, 2 runs (64 atoms): 35 to 337 s each on 16 vCPUs (AMD EPYC).", "r²SCAN+rVV10 single point on a slab, with a search for lower electronic states (64 atoms): 196 s on 16 vCPUs (Intel Xeon).", "optB88-vdW single point on a slab, with a search for lower electronic states (64 atoms): 75 s on 16 vCPUs (AMD EPYC).", "RPBE single point on a slab, with a search for lower electronic states (64 atoms): 36 s on 16 vCPUs (AMD EPYC)."]}